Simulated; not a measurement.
{"formula": "Yb7Ni4InGe12", "space_group": "P4/m", "property": "magnetic ground state among collinear orders", "method": {"name": "r²SCAN", "program": "dft", "known_error": "On compounds of Ce, Yb and the actinides in our tests, it told rightly whether a magnet has a net moment or is an antiferromagnet in 29 of 41, and gave moments to 30 of 43 that have no magnetic order. Its competing phases and elements may have used any of our builds. Put on one zero, their energies agreed within 0.13 meV per atom in nine of ten, but about one magnetic run in fifty ended in another state."}, "notes": ["The moments are spins alone, and a site's is that within a sphere whose radius is about 0.4 of its atom's shortest bond.", "A label such as Yb2 counts that element's sites, in the structure's order.", "The values with spin–orbit coupling rest on a further run, with no atom moved and the spins started along c. All the others leave it out.", "r²SCAN binds trivalent Yb too weakly, by about 0.6 eV for each Yb atom beyond its usual error, and divalent YbCl₂ by 0.4, in our tests against measurement. It also puts Yb's filled 4f levels too high, which narrows the gap of a compound of divalent Yb or closes it."], "caution": "Some of these results are doubtful; see the notes after them.", "values": {"magnetic_order": "ferromagnetic", "kind_of_order_is_decided_in_this_method": false, "net_moment_μB_per_formula_unit": 0.28, "magnetisation_T": 0.007, "site_moments_μB": {"Yb2": 0.11}, "spin_polarisation_at_fermi_level_percent": -8, "with_spin_orbit": {"net_spin_moment_μB_per_formula_unit": 0.64}, "without_it_on_the_same_k_points": {"net_spin_moment_μB_per_formula_unit": 0.2}, "list_of_orders": [{"order": "no moments", "energy_meV_per_magnetic_atom": -0.1}, {"order": "parallel spins", "energy_meV_per_magnetic_atom": 0}]}, "structure": {"cell": {"a": 10.333, "c": 4.189}, "sites": [["Yb", "1a", 0, 0, 0], ["Yb", "2f", 0, 0.5, 0.5], ["Yb", "4k", 0.3234, 0.3269, 0.5], ["Ni", "4j", 0.1152, 0.723, 0], ["In", "1c", 0.5, 0.5, 0], ["Ge", "4j", 0.1151, 0.288, 0], ["Ge", "4j", 0.2123, 0.5127, 0], ["Ge", "4k", 0.0596, 0.8052, 0.5]], "relaxed_in": "r²SCAN", "starting_structure": "a measured one from the Crystallography Open Database"}, "ground_state": {"method": "r²SCAN", "program": "dft", "energy_above_hull_meV_per_atom": 13}, "notes_on_the_results": {"notes": ["By their coarse meshes of k-points, the list's energies can be several meV off.", "The polarisation is averaged over about 0.1 eV, and is negative since it favours the minority spin.", "The magnetic order is undecided, since the lowest states are too close to rank with confidence. The values are for one of them. DFT often gives a metal weak moments that the real one lacks, so this one's may not be real.", "This is the lowest state found from ten collinear starts. The list's distances and energies, per magnetic atom, are from rougher runs with fewer k-points, on the structure relaxed from parallel spins. With the full k-points, and relaxed only where that promised a gain, the best other state lies 0.2 meV per magnetic atom higher. The atoms that count as magnetic here are 2/7 of the Yb.", "Its states at the Fermi level have no value with spin–orbit coupling, since the ground state and the further runs with it and without it don't all have the same net moment, which may or may not be the coupling's doing."]}}